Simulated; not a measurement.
{"formula": "Am2Hf2O7", "space_group": "Fd-3m", "property": "relaxed structure and formation energy", "method": {"name": "r²SCAN", "program": "dft", "known_error": "On compounds of Pa to Cm in our tests, with or without rVV10, it missed over 50 measured formation enthalpies by 0.07 to 0.08 eV per atom and 147 volumes by 2.2% on average."}, "notes": ["DFT took every step of the relaxation. No distortion of lower symmetry was looked for, except any that an order of spins or orbitals brings, so the crystal may be unstable against one.", "The values with spin–orbit coupling rest on a further run, with no atom moved and the spins started along c. All the others leave it out. With Pa to Cm we haven't tested the coupling's effect on the formation energy against measurement, and it can differ much between functionals and between programs.", "The hull is built from a list of measured and predicted phases of these elements, in the same method. Most of those were relaxed by a learned potential and then loosely by DFT, which in a few left the potential's cell as it was.", "In our tests the cohesive energies of 22 transition metals missed by 0.4 eV per atom on average, and a compound carries its elements' errors in proportion.", "In our tests the cohesive energies of Th to Cm missed by up to 1 eV per atom.", "The density takes Am's mass number as 243.", "A label such as O1 counts that element's sites, in the structure's order.", "Our list of phases has no other structure of this formula, so none was compared.", "Nearly all the compounds of Am from which the hull is built are copies of like elements' compounds, so a missing competing phase is likelier than usual.", "A partly filled 5f shell has several states in r²SCAN, and a calculation can end in one that is up to 0.1 eV per atom above the lowest, with another gap and another ranking of the magnetic orders. In our tests against measurement, r²SCAN bound trivalent americium too weakly, by about 0.8 eV for each Am atom, and tetravalent by 0.4. So it can make americium divalent where it really isn't.", "The moments on americium are the spins alone, without the orbital moment. In trivalent americium, the usual kind, the orbital moment cancels the spin, so americium may really have no moment.", "Americium has no stable isotope, so this crystal is radioactive.", "Its two gaps alone don't show whether spin–orbit coupling has inverted the bands.", "With spin–orbit coupling a gap in r²SCAN is usually too narrow, unless the bands are inverted, so it needn't be nearer the real one than the gap without.", "r²SCAN can choose the wrong magnetic order, or give one to a crystal that really has none."], "values": {"formation_energy_eV_per_atom": -3.595, "energy_above_hull_meV_per_atom": 0, "cohesive_energy_eV_per_atom": 6.98, "band_gap_eV": 0.5, "gap_is_direct": true, "least_direct_gap_eV": 0.5, "density_g_per_cm3": 10.58, "volume_Å3_per_atom": 13.62, "magnetic_order": "ferromagnetic", "kind_of_order_is_decided_in_this_method": true, "net_moment_μB_per_formula_unit": 12.0, "formation_energy_with_spin_orbit_eV_per_atom": -3.612, "band_gap_with_spin_orbit_eV": 0.34, "dimensions_of_bonding": 3, "is_polar": false, "nearest_neighbours_Å": {"Hf–O": 2.08, "Am–O": 2.3}, "neighbours": {"Am": "8 O (2 at 2.30 and 6 at 2.58 Å, the nearest two 180° apart)", "Hf": "6 O at 2.08 Å [HfO₆ octahedron, angles 82 to 98°]", "O1": "4 Am at 2.30 Å", "O2": "2 Hf at 2.08 Å (129° apart) and 2 Am at 2.58 Å"}, "shortest_distances_of_other_pairs_Å": {"Am–Am": 3.76, "Am–Hf": 3.76, "Hf–Hf": 3.76}, "lowest_mixture_of_other_formulas": [{"formula": "Am4Hf3O12", "space_group": "P-1", "share_of_atoms": 0.864, "formation_energy_eV_per_atom": -3.5, "structure_is_by_analogy": true}, {"formula": "HfO2", "space_group": "P2_1/c", "share_of_atoms": 0.136, "formation_energy_eV_per_atom": -3.802, "structure_is_from": "the Materials Project"}], "energy_above_that_mixture_meV_per_atom": -54}, "structure": {"origin_choice": 2, "cell": {"a": 10.623}, "sites": [["Am", "16c", 0, 0, 0], ["Hf", "16d", 0.5, 0.5, 0.5], ["O", "8a", 0.125, 0.125, 0.125], ["O", "48f", 0.4163, 0.125, 0.125]], "relaxed_in": "r²SCAN", "before_relaxation": {"source": "a guess, made by putting other elements into another crystal's structure, with its cell estimated from like compounds, by learned potentials and a fit to DFT's volumes", "space_group": "Fd-3m", "origin_choice": 2, "cell": {"a": 10.602}, "sites": [["Am", "16c", 0, 0, 0], ["Hf", "16d", 0.5, 0.5, 0.5], ["O", "8a", 0.125, 0.125, 0.125], ["O", "48f", 0.4176, 0.125, 0.125]]}}, "notes_on_the_results": {"notes": ["Through its 8 O, Am shares edges with 6 Am and 6 Hf. Through its 6 O, Hf shares edges with 6 Am, and corners with 6 Hf (Hf–O–Hf 129°).", "The formation energy is relative to distorted double hcp Am (antiferromagnetic in r²SCAN, unlike the real metal), hcp Hf and O₂ molecules.", "The relaxed crystal is itself among the listed phases, one built by analogy with a form of Pu₂Hf₂O₇.", "The band gap is direct, at Γ. Both edges of the gap belong to the majority spin. r²SCAN puts the filled 5f levels of americium too high and the empty ones too low, so the real gap may be much wider than r²SCAN's, as it was by 1.5 to 2 eV in our tests of three dioxides."]}, "run_times": {"relaxation_and_ground_state": ["r²SCAN single point, 5 runs (22 atoms, spin-polarised): from 21 s (3×3×3 k-mesh) to 95 s (4×4×4 k-mesh, light settings) on 4 vCPUs (Intel Xeon), summing to 5.0 min.", "r²SCAN single point, 5 runs (44 atoms, spin-polarised): from 30 s (32 k-points, light settings) to 1.9 min (64 k-points) on 16 vCPUs (Intel Xeon), summing to 5.7 min.", "r²SCAN relaxation (22 atoms, 4×4×4 k-mesh, spin-polarised, 5 steps): 53 s on 16 vCPUs (Intel Xeon).", "r²SCAN single point with band energies (22 atoms, 128 k-points, bands at 32 k-points, spin-polarised): 36 s on 16 vCPUs (Intel Xeon).", "r²SCAN single point with band energies, 2 runs (22 atoms, spin-polarised): 85 s (4×4×4 k-mesh, bands at 7 k-points) and 96 s (128 k-points, bands at 2 k-points) on 4 vCPUs (Intel Xeon).", "r²SCAN+SOC single point with band energies, 2 runs (22 atoms, 4×4×4 k-mesh): 3.3 min (bands at 7 k-points) and 12 min (with a search for the band edges over many further k-points) on 16 vCPUs (Intel Xeon).", "Together these used 6.6 vCPU-hours."]}}